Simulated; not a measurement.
{"formula": "C20H12B2Br2", "space_group": "P2_1/c", "property": "spin–orbit splittings at the band edges", "method": {"name": "r²SCAN with spin–orbit coupling", "program": "dft", "known_error": "In our tests on 11 semiconductors with no atom heavier than tellurium, r²SCAN's split-off energies were typically 5% under the measured ones (in Carrier and Wei, arXiv:cond-mat/0403409), while its gaps are usually too narrow, and its spin splittings have had only one test against measurement (Sakano et al., arXiv:1205.3005)."}, "notes": ["The bands, and so the gap, were made self-consistent with spin–orbit coupling, with no atom moved.", "The crystal has an inversion, which with time reversal keeps every level twofold, so no band's spins are split.", "Coordinates of k are in the reciprocal axes of the conventional cell.", "The remaining notes are on the crystal's structure and ground state.", "In a crystal of molecules, the gap in r²SCAN+rVV10 was typically 35 to 45% narrower than by G₀W₀ in our tests."], "values": {"r²SCAN_gap_without_the_coupling_eV": 2.09, "r²SCAN_gap_with_the_coupling_eV": 2.08, "valence_top_at": "near k = (0, 0.33, 0.5)", "conduction_bottom_at": "zone-boundary point k = (0.5, 0, 0)", "valence_spin_splitting_meV": 0, "valence_spin_splitting_coefficient_α_eV_Å": 0, "conduction_spin_splitting_meV": 0, "conduction_spin_splitting_coefficient_α_eV_Å": 0}, "structure": {"cell": {"a": 3.881, "b": 18.801, "c": 10.548, "beta": 92.49}, "sites": [["C", "4e", 0.045, 0.1361, 0.2742], ["C", "4e", 0.0641, 0.094, 0.0552], ["C", "4e", 0.1157, 0.6533, 0.4855], ["C", "4e", 0.1391, 0.6964, 0.2706], ["C", "4e", 0.1339, 0.1259, 0.4041], ["C", "4e", 0.1457, 0.0835, 0.1855], ["C", "4e", 0.2191, 0.7047, 0.3979], ["C", "4e", 0.3094, 0.0663, 0.4486], ["C", "4e", 0.3227, 0.0226, 0.2315], ["C", "4e", 0.4036, 0.0121, 0.3591], ["H", "4e", 0.059, 0.1666, 0.4706], ["H", "4e", 0.1473, 0.0549, 0.9872], ["H", "4e", 0.1815, 0.6599, 0.5857], ["H", "4e", 0.2191, 0.7359, 0.2029], ["H", "4e", 0.3654, 0.7509, 0.4306], ["H", "4e", 0.3941, 0.5175, 0.6632], ["B", "4e", 0.4082, 0.0549, 0.5903], ["Br", "4e", 0.2974, 0.13, 0.7098]], "relaxed_in": "r²SCAN+rVV10", "starting_structure": "a measured one from the Crystallography Open Database"}, "ground_state": {"method": "r²SCAN+rVV10", "program": "dft", "energy_above_hull_meV_per_atom": 128, "magnetic_order": "none"}, "notes_on_the_results": {"notes": ["Without the coupling, neither edge is a threefold level that lies clear of the other bands, so no split-off energy is given."]}, "run_times": {"this_property": ["r²SCAN single point, 2 runs (72 atoms): 9 s (12 k-points) and 21 s (60 k-points) on 16 vCPUs.", "r²SCAN single point with band energies, 2 runs (72 atoms, 12 k-points): 20 s (bands at 27 k-points) and 24 s (bands at 41 k-points) on 16 vCPUs (Intel Xeon).", "r²SCAN+SOC single point with band energies (72 atoms, 12 k-points, with a search for the band edges over many further k-points): 27 s on 16 vCPUs (Intel Xeon).", "Together these used 27 vCPU-minutes."]}}